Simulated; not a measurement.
{"formula": "ZnSc2S4", "space_group": "Fd-3m", "property": "an insulator's quasiparticle gap, as photoemission measures it", "method": {"name": "a repeat of G₀W₀, starting from the crystal as relaxed in r²SCAN", "program": "VASP 6.6.1", "settings": {"start": "r²SCAN"}, "as_run": ["G₀W₀ was repeated only on a coarser k-mesh and with the smaller bases, with no estimate of the repeat's own error. The corrections for finer meshes and for the largest basis are our DFT code's in both results, and are unchecked."], "by_quantity": ["band gap, least direct gap: G₀W₀ from r²SCAN"], "the_first_calculation_in_general": "One step of many-body perturbation theory corrects a starting functional's band edges for screened exchange and correlation. Excitons, phonons and spin–orbit coupling, which usually lower absorption edges, are left out. Started from r²SCAN it averaged 0.1 eV above 24 simple solids' measured gaps, and started from HSE06 0.3, scattering by 0.2. From r²SCAN, shallow filled d levels left gaps too narrow, by 1.4 eV in CuCl and 0.5 in ZnO, probably partly because our basis is incomplete. Our DFT code calculates the quasiparticle levels. Our own scripts extrapolate them in plane waves and k-points, interpolate the corrections onto the crystal's denser bands, and for heavy atoms may estimate spin–orbit coupling from its effect in r²SCAN."}, "notes": ["VASP repeated G₀W₀ from r²SCAN on the ground state's structure, with its own PAW files, on 16 k-points. VASP also repeated the runs that extrapolate the basis, up to a cutoff of 165 eV in the screening, on a coarse mesh. The corrections for finer meshes and higher cutoffs are our DFT code's."], "caution": "Some of these results are doubtful; see the notes after them.", "structure": {"origin_choice": 2, "cell": {"a": 10.491}, "sites": [["Zn", "8a", 0.125, 0.125, 0.125], ["Sc", "16d", 0.5, 0.5, 0.5], ["S", "32e", 0.2545, 0.2545, 0.2545]], "relaxed_in": "r²SCAN", "starting_structure": "a calculated one from the Materials Project"}, "values": {"band_gap_by_G₀W₀_from_r²SCAN_in_eV": 2.13, "least_direct_gap_by_G₀W₀_from_r²SCAN_in_eV": 2.13, "excess_of_the_least_direct_gap_over_the_band_gap_by_G₀W₀_from_r²SCAN_in_eV": 0}, "notes_on_the_results": {"notes": ["Band gap by G₀W₀: 2.13 eV with VASP's runs in place of those of our DFT code, against 2.07 from our DFT code alone.", "G₀W₀ was repeated only on a coarser k-mesh and with the smaller bases, with no estimate of the repeat's own error. The corrections for finer meshes and for the largest basis are our DFT code's in both results, and are unchecked."]}, "run_times": {"this_calculation": ["VASP, G₀W₀@r²SCAN quasiparticle energies with their ground state, 3 runs (14 atoms): from 6.9 min (4 k-points, 768 bands, 105 eV screening cutoff) to 19 min (16 k-points, 720 bands, 100 eV screening cutoff) on 16 vCPUs, summing to 36 min.", "VASP, G₀W₀@r²SCAN quasiparticle energies with their ground state (14 atoms, 4 k-points, 1,440 bands, 165 eV screening cutoff): 12 min on 60 vCPUs (AMD EPYC).", "Together these used 22 vCPU-hours."]}}